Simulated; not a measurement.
{"stack_from_the_bottom_up": "Mo(110) | Ru2Si(010)", "subject": "The electrical resistance and the adhesion of a clean, sharp join of two conductors, as at the floor of a via in a chip's wiring.", "series": ["Sharp joins with Mo(110) (what changes is the other conductor, and with it the match of the lattices)", "Sharp joins with Ru2Si(010) (what changes is the other conductor, and with it the match of the lattices)"], "method": {"structure": "Plane-wave PAW r²SCAN in our DFT code, at 0 K, with a smooth cutoff centred on 450 eV and no spin–orbit coupling. The slab has 115 atoms and 78 Å², with vacuum beyond it and a dipole correction. Its crystals share one plane lattice, at which each bulk was relaxed along the normal. Each lead's outer planes keep that bulk's spacing, and the upper ones move as one block. The rest was relaxed with 10 k-points in the plane and 0.2 eV of Gaussian smearing, without spin.", "search": "The learned potentials PET-MAD-XS and PET-MAD proposed forms, in 360 relaxations and short anneals. Those varied each crystal's translation and twin, and the number of each lead's atoms at its face (by whole formula units), which come from or go to its bulk. 2 of 2 independent searches ended within 0.01 J/m² of PET-MAD's lowest. r²SCAN relaxed 3 forms, and the lowest that kept both leads' crystals whole is given. The faces, their terminations and orientation, and the repeat were chosen, and not searched. The interfaces were kept sharp, so mixing and reaction weren't tried.", "resistance": "Landauer transmission at zero bias between two semi-infinite perfect crystals, from plane-wave PAW DFT in our DFT code, in r²SCAN, PBEsol and LAK (the meta-GGA of Lebeda, Aschebrock and Kümmel), all on one structure. The junction's potential comes from a slab of 242 atoms, with about 15 Å or more of each crystal, k-points that span 38 Å or more, a Gaussian smearing of 0.1 eV and no search for lower electronic states. Each crystal's potential comes from a bulk run of its own. The plane waves fade out smoothly around 450 eV in r²SCAN, 360 eV in PBEsol and 570 eV in LAK. The conductance per area, G, is averaged over the electrons' energies at 300 K, with the atoms at rest, and is summed over 74 inequivalent k-points in r²SCAN, on a fixed mesh of 18×8. With G₁ and G₂ the perfect crystals' ballistic conductances, the specific resistance is 1/G − (1/G₁ + 1/G₂)/2, a formula that takes the arriving electrons' directions to be randomised. 1 fΩ m² is 10⁻¹⁵ Ω m².", "adhesion": "The work of adhesion parts two materials. A bare lead is left with a perfect, pure face, for which any atoms come from or go to its bulk. Each half keeps the stack's plane lattice, and was shaken and relaxed by r²SCAN, with no search for reconstructions. The energies are single points with 22 k-points and 0.15 eV of smearing, extrapolated to none, each with a search for lower electronic states, which tries other magnetic orders in r²SCAN only. PBEsol and RPBE use r²SCAN's structures, scaled evenly to their own mean volume of the two leads."}, "checks_and_errors": {"resistance": "This method missed its lab check. On sharp joins of 27 pairs of elemental metals, the main method differed from the resistances measured in cold, mostly sputtered multilayers by a factor of 1.8 on average, with 16 too high, and several off by over threefold. A magnet counted by a quarter of the sum of its two spins' resistances. Without the 4 pairs that mix most in those samples the mean factor was 1.6. Where two pairs' measurements differ by over 75%, it ordered them rightly 83% of the time. Through a layer of h-BN it was many orders of magnitude under the one measurement, whose transferred sheet may not have been in clean contact. We found no usable measurement for a conducting liner, a residue or a compound's join. As a second code, SIESTA with TBtrans repeated 88 of our smaller junctions in PBEsol, on the same structures and by the same formula. Of those, 53 had a liner or residue, and 81 were drawn at random. It gave no result on 2 more. It hadn't finished 2 more. Our DFT code's whole resistance differed from SIESTA's by a median 1.9%, and by at most 17%.", "adhesion": "Works of adhesion missed our lab check, on 12 similar pairs, nearly all with Cu. Clean cells at 0 K differed from the measurements, most of which were made hot, by 99% of their size on average (10 too high).", "our_tests_of_these_stacks": "In 12 stacks, longer leads with refined k-points moved the resistance by under 4%, but by 9% through graphene. In eight, denser k-points moved the work by under 1%. Relaxing 4 Å more of each lead moved the work by up to 3%, and the resistance by up to 4% in six joins and by 5, 9 and 21% through three crystalline films. In 12 joins drawn at random, a search of twice the effort from another seed found a form over 0.01 J/m² lower once, by 0.02 J/m². Another orientation can change both values far more. ", "limits": "A real join is often rough, mixed or contaminated. A small repeat has no widely spaced misfit dislocations, and fixes the crystals' orientation and strain."}, "layers_in_r²SCAN": {"lower Mo": {"crystal": "bcc", "surface_cells": 11, "principal_strains_in_the_plane_percent": [0.4, 0.0], "strain_along_the_normal_percent": -0.2}, "upper Ru2Si": {"crystal": "space group Pnma", "axes_of_its_indices_A": [5.3, 4.0, 7.4], "surface_cells": 2, "principal_strains_in_the_plane_percent": [0.0, -0.4], "strain_along_the_normal_percent": 0.2, "least_angle_between_its_closest_rows_and_those_of_the_crystal_below_deg": 6}, "atoms_added_to_the_lower_and_the_upper_lead's_perfect_face": [0, 0]}, "resistance": {"by_method": {"r²SCAN": {"specific_resistance_fOhm_m2": 1.46, "conductance_per_fOhm_m2": 0.3914, "perfect_crystal's_ballistic_conductance_per_fOhm_m2": {"lower Mo": 1.15, "upper Ru2Si": 0.753}, "percent_of_channels_reflected": {"lower Mo": 66.0, "upper Ru2Si": 48.0}, "percent_that_must_reflect_for_want_of_a_channel_at_the_same_wavevector_of_this_cell": {"lower Mo": 34.0, "upper Ru2Si": 0.0}, "change_in_the_resistance_on_every_other_k_point_percent": -2.6}, "PBEsol": {"specific_resistance_fOhm_m2": 1.42, "conductance_per_fOhm_m2": 0.3974, "perfect_crystal's_ballistic_conductance_per_fOhm_m2": {"lower Mo": 1.19, "upper Ru2Si": 0.743}, "percent_of_channels_reflected": {"lower Mo": 66.5, "upper Ru2Si": 46.5}, "percent_that_must_reflect_for_want_of_a_channel_at_the_same_wavevector_of_this_cell": {"lower Mo": 38.0, "upper Ru2Si": 0.0}, "change_in_the_resistance_on_every_other_k_point_percent": -1.6}, "LAK": {"specific_resistance_fOhm_m2": 1.5, "conductance_per_fOhm_m2": 0.3826, "perfect_crystal's_ballistic_conductance_per_fOhm_m2": {"lower Mo": 1.1, "upper Ru2Si": 0.761}, "percent_of_channels_reflected": {"lower Mo": 65.3, "upper Ru2Si": 49.7}, "percent_that_must_reflect_for_want_of_a_channel_at_the_same_wavevector_of_this_cell": {"lower Mo": 31.0, "upper Ru2Si": 0.0}, "change_in_the_resistance_on_every_other_k_point_percent": -2.2}}, "range_across_methods_as_percent_of_their_mean": 5.5, "what_it_adds_to_a_via_of_10_by_10_nm_in_r²SCAN_ohm": 14.6, "specific_resistance_if_the_join_scattered_every_electron_at_random_from_r²SCAN's_leads_fOhm_m2": 1.1}, "adhesion": {"lower Mo | upper Ru2Si": {"work_of_adhesion_J_m2": {"r²SCAN": 4.5, "PBEsol": 4.81, "RPBE": 3.85}, "work_functions_of_the_parted_faces_in_r²SCAN_eV": {"lower half": 4.52, "upper half": 4.78}}}, "other_low_forms": [{"r²SCAN_energy_over_the_given_form_J_m2": 0.021, "r²SCAN_specific_resistance_fOhm_m2": 1.39}], "with_copper_for_comparison": {"Cu(111) | Mo(110)": {"specific_resistance_fOhm_m2": {"r²SCAN": 1.46, "PBEsol": 1.39, "LAK": 1.53}, "work_of_adhesion_J_m2": {"r²SCAN": 3.58, "PBEsol": 3.82, "RPBE": 2.85}}, "Cu(111) | Ru2Si(010)": {"specific_resistance_fOhm_m2": {"r²SCAN": 1.19, "PBEsol": 1.21, "LAK": 1.18}, "work_of_adhesion_J_m2": {"r²SCAN": 2.86, "PBEsol": 3.1, "RPBE": 2.18}}}, "bonds_and_charges_in_r²SCAN": {"lower Mo | upper Ru2Si": {"spacing_of_the_two_first_layers_A": 2.23, "their_ranges_of_heights_A": [0.09, 0.33], "pairs_of_the_two_materials": {"Mo-Si": {"shortest_A": 2.49, "within_3.07_A": {"per_nm2": 11.6, "mean_A": 2.76}}, "Mo-Ru": {"shortest_A": 2.44, "within_3.48_A": {"per_nm2": 36.1, "mean_A": 2.86}}}, "atoms_at_the_interface": {"lower Mo": {"Mo": {"atoms": 11, "mean_bader_charge_e": 0.2, "mean_hirshfeld_moment_muB": 0.0}}, "upper Ru2Si": {"Si": {"atoms": 4, "mean_bader_charge_e": 0.5, "mean_hirshfeld_moment_muB": 0.0}, "Ru": {"atoms": 8, "mean_bader_charge_e": -0.45, "mean_hirshfeld_moment_muB": 0.0}}}}, "the leads' deeper relaxed planes": {"lower Mo": {"Mo": {"atoms": 22, "mean_bader_charge_e": 0.02, "mean_hirshfeld_moment_muB": 0.0}}, "upper Ru2Si": {"Si": {"atoms": 8, "mean_bader_charge_e": 0.73, "mean_hirshfeld_moment_muB": 0.0}, "Ru": {"atoms": 16, "mean_bader_charge_e": -0.42, "mean_hirshfeld_moment_muB": 0.0}}}, "net_bader_charge_e_per_nm2": {"lower Mo": 3.0, "upper Ru2Si": -3.0}}, "notes": ["In r²SCAN, PBEsol and LAK: a crystal's potential in the slab strays from its bulk's by over 0.15 eV somewhere, so the slab may be too short.", "r²SCAN found moments of up to 0.2 μB in the stack and 0.2 μB in the upper half, counting the slab's far faces. The other methods' single points lost them, so those moments may be an artefact of r²SCAN."], "structure": {"about": "The relaxed slab. Its first 22 atoms and its next 24 are perfect crystal, which the lower and the upper lead continue.", "cell_A": [[5.2449, 0.0, 0.0], [0.0, 14.781, 0.0], [0.0, 0.0, 33.0]], "atoms_A": [["Mo", 0.477, 2.687, 8.724], ["Mo", 0.954, 5.375, 8.724], ["Mo", 1.43, 8.062, 8.724], ["Mo", 1.907, 10.75, 8.724], ["Mo", 2.384, 13.437, 8.724], ["Mo", 2.861, 1.344, 8.724], ["Mo", 3.338, 4.031, 8.724], ["Mo", 3.814, 6.719, 8.724], ["Mo", 4.291, 9.406, 8.724], ["Mo", 4.768, 12.094, 8.724], ["Mo", 0.0, 0.0, 8.724], ["Mo", 1.907, 3.359, 6.5], ["Mo", 2.384, 6.047, 6.5], ["Mo", 2.861, 8.734, 6.5], ["Mo", 3.338, 11.422, 6.5], ["Mo", 3.814, 14.109, 6.5], ["Mo", 4.291, 2.016, 6.5], ["Mo", 4.768, 4.703, 6.5], ["Mo", 0.0, 7.39, 6.5], ["Mo", 0.477, 10.078, 6.5], ["Mo", 0.954, 12.765, 6.5], ["Mo", 1.43, 0.672, 6.5], ["Si", 4.243, 11.488, 23.685], ["Si", 4.243, 4.098, 23.685], ["Si", 1.62, 13.745, 23.685], ["Si", 1.62, 6.355, 23.685], ["Ru", 5.217, 9.198, 23.685], ["Ru", 5.217, 1.808, 23.685], ["Ru", 2.594, 8.645, 23.685], ["Ru", 2.594, 1.255, 23.685], ["Ru", 1.789, 11.254, 23.685], ["Ru", 1.789, 3.864, 23.685], ["Ru", 4.412, 13.98, 23.685], ["Ru", 4.412, 6.589, 23.685], ["Si", 1.091, 10.05, 25.691], ["Si", 1.091, 2.66, 25.691], ["Si", 3.713, 7.793, 25.691], ["Si", 3.713, 0.403, 25.691], ["Ru", 0.117, 12.34, 25.691], ["Ru", 0.117, 4.95, 25.691], ["Ru", 2.739, 12.894, 25.691], ["Ru", 2.739, 5.503, 25.691], ["Ru", 3.544, 10.284, 25.691], ["Ru", 3.544, 2.894, 25.691], ["Ru", 0.922, 7.559, 25.691], ["Ru", 0.922, 0.168, 25.691], ["Mo", 1.604, 0.753, 15.383], ["Mo", 1.907, 3.421, 15.382], ["Mo", 2.209, 6.087, 15.409], ["Mo", 2.805, 8.74, 15.394], ["Mo", 3.411, 11.454, 15.397], ["Mo", 3.942, 14.092, 15.377], ["Mo", 4.382, 1.951, 15.45], ["Mo", 4.611, 4.664, 15.398], ["Mo", 5.088, 7.346, 15.363], ["Mo", 0.439, 10.072, 15.413], ["Mo", 1.075, 12.8, 15.36], ["Mo", 2.92, 1.352, 13.165], ["Mo", 3.309, 4.024, 13.178], ["Mo", 3.751, 6.712, 13.166], ["Mo", 4.266, 9.412, 13.181], ["Mo", 4.802, 12.1, 13.157], ["Mo", 0.087, 0.01, 13.173], ["Mo", 0.483, 2.696, 13.184], ["Mo", 0.897, 5.375, 13.176], ["Mo", 1.379, 8.065, 13.175], ["Mo", 1.903, 10.741, 13.173], ["Mo", 2.448, 13.448, 13.153], ["Mo", 4.3, 2.012, 10.961], ["Mo", 4.758, 4.701, 10.945], ["Mo", 5.225, 7.39, 10.95], ["Mo", 0.473, 10.075, 10.953], ["Mo", 0.969, 12.765, 10.942], ["Mo", 1.444, 0.678, 10.948], ["Mo", 1.909, 3.365, 10.955], ["Mo", 2.367, 6.049, 10.96], ["Mo", 2.847, 8.733, 10.944], ["Mo", 3.346, 11.418, 10.946], ["Mo", 3.83, 14.107, 10.947], ["Si", 1.062, 10.187, 17.821], ["Si", 1.147, 2.578, 17.651], ["Si", 3.913, 7.747, 17.709], ["Si", 3.447, 0.354, 17.649], ["Ru", 5.12, 12.242, 17.496], ["Ru", 0.457, 5.052, 17.548], ["Ru", 2.543, 12.851, 17.539], ["Ru", 3.03, 5.428, 17.695], ["Ru", 3.447, 10.141, 17.664], ["Ru", 3.745, 2.959, 17.634], ["Ru", 1.252, 7.778, 17.499], ["Ru", 0.655, 0.123, 17.574], ["Si", 4.21, 11.422, 19.698], ["Si", 4.295, 4.13, 19.724], ["Si", 1.488, 13.786, 19.66], ["Si", 1.707, 6.4, 19.624], ["Ru", 5.23, 9.191, 19.687], ["Ru", 5.167, 1.813, 19.649], ["Ru", 2.627, 8.632, 19.757], ["Ru", 2.511, 1.261, 19.592], ["Ru", 1.792, 11.362, 19.688], ["Ru", 1.799, 3.896, 19.642], ["Ru", 4.297, 13.893, 19.617], ["Ru", 4.52, 6.566, 19.676], ["Si", 1.071, 10.076, 21.671], ["Si", 1.084, 2.666, 21.656], ["Si", 3.754, 7.775, 21.692], ["Si", 3.671, 0.39, 21.629], ["Ru", 0.09, 12.353, 21.688], ["Ru", 0.147, 4.949, 21.721], ["Ru", 2.713, 12.91, 21.723], ["Ru", 2.763, 5.503, 21.662], ["Ru", 3.519, 10.271, 21.702], ["Ru", 3.525, 2.861, 21.674], ["Ru", 0.943, 7.564, 21.692], ["Ru", 0.876, 0.197, 21.671]]}, "run_times": ["r²SCAN relaxation of a bulk crystal, in our DFT code (1 atoms): 4 s on 8 vCPUs (AMD EPYC).", "r²SCAN relaxation of a bulk crystal, in our DFT code (12 atoms): 14 s on 16 vCPUs (AMD EPYC).", "r²SCAN relaxation of the bulk crystals on their common plane lattice, in our DFT code (12 atoms): 25 s on 16 vCPUs (AMD EPYC 9R45).", "search for the stack's forms with the learned potentials PET-MAD-XS and PET-MAD, 2 runs (115 atoms): 438 to 478 s each on 16 vCPUs (Intel Xeon).", "r²SCAN relaxation of the stack, in our DFT code, 3 runs (115 atoms): 530 to 3,757 s each on 16 vCPUs (AMD EPYC, Intel Xeon).", "r²SCAN single point, in our DFT code, 2 runs (115 atoms): 99 to 106 s each on one H100.", "r²SCAN relaxation of one of the parted halves, in our DFT code, 2 runs (55 to 60 atoms): 68 to 175 s each on 16 vCPUs (AMD EPYC, Intel Xeon).", "r²SCAN single point, in our DFT code, 2 runs (55 to 60 atoms): 670 to 2,050 s each on 16 vCPUs (AMD EPYC, Intel Xeon).", "PBEsol relaxation of a bulk crystal, in our DFT code (1 atoms): 6 s on 8 vCPUs (AMD EPYC).", "PBEsol relaxation of a bulk crystal, in our DFT code (12 atoms): 50 s on 16 vCPUs (Intel Xeon).", "PBEsol single point, in our DFT code, 2 runs (55 to 60 atoms): 193 to 705 s each on 16 vCPUs (Intel Xeon).", "RPBE relaxation of a bulk crystal, in our DFT code (1 atoms): 6 s on 8 vCPUs (AMD EPYC).", "RPBE relaxation of a bulk crystal, in our DFT code (12 atoms): 37 s on 16 vCPUs (AMD EPYC).", "RPBE single point, in our DFT code, 2 runs (55 to 60 atoms): 227 to 421 s each on 16 vCPUs (AMD EPYC, Intel Xeon).", "PBEsol single point, in our DFT code (115 atoms): 25 s on one H100.", "RPBE single point, in our DFT code (115 atoms): 32 s on one H100.", "r²SCAN transmission in our DFT code, 2 runs (242 atoms): 130 to 157 s each on one H100.", "PBEsol transmission in our DFT code (242 atoms): 113 s on one H100.", "LAK transmission in our DFT code (242 atoms): 160 s on one H100."]}